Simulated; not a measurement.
{"formula": "Ba3Ca12Mg", "space_group": "P4/mmm", "property": "orbital make-up of the electronic states", "method": {"name": "r²SCAN, with Löwdin's projections of the states", "program": "our DFT code", "known_error": "In our tests on 61 crystals, our DFT code and VASP agreed within 0.05 eV on a centre and 1 point on a share nine times in ten, but another choice of orbitals often changes a share by 10 to 60% of itself, and typically moves a centre by 0.1 eV, or by 0.3 for an early metal's d and 0.7 for a metal's p."}, "notes": ["Our DFT code projects the states on free atoms' orbitals, made orthogonal by Löwdin's method, and our own script averages over energy, so counts and shares are approximate.", "A shell's centre is the mean energy of the middle 80% of its filled states, over all its element's atoms, and its marks are the means around their 10% and 90% points. Its count includes its share of the bonds, so a formally empty shell has one too.", "Energies are from the Fermi level, and states are counted down to −17 eV. A shell may have gaps between its marks, so its centre is a mean and needn't be a level. Weight in a distant band can pull a mark far out, and the centre too.", "Densities of states are of both spins, and are converged to about 5%, except beside narrow peaks and in dips. Those at the Fermi level are averaged over about 0.1 eV, so beside a steep edge they take in its tail.", "The rest of the states lies in shells that aren't named, such as most elements' outer s, or in no orbital, as between the atoms. Most metals' empty p shells aren't projected on, so their neighbours' counts and shares take in part of that weight.", "The empty d shells of Ba and Ca are projected on for the shares, and not for the counts.", "The d shells of Ba and Ca are wide enough to take in part of the neighbours' states, so their weight at the Fermi level can be too high.", "These states are calculated without spin–orbit coupling, which would split Ba 5p."], "structure": {"cell": {"a": 6.013, "c": 20.044}, "sites": [["Ba", "1a", 0, 0, 0], ["Ba", "2g", 0, 0, 0.2696], ["Ca", "1c", 0.5, 0.5, 0], ["Ca", "1d", 0.5, 0.5, 0.5], ["Ca", "2h", 0.5, 0.5, 0.2691], ["Ca", "4i", 0, 0.5, 0.1347], ["Ca", "4i", 0, 0.5, 0.4005], ["Mg", "1b", 0, 0, 0.5]], "relaxed_in": "r²SCAN", "starting_structure": "a calculated one from the Alexandria database"}, "values": {"filled_shells": {"Ba 5p": {"electrons_per_atom": 6.0, "centre_eV": -14.39, "lower_mark_eV": -14.4, "upper_mark_eV": -14.3}}, "states_at_the_fermi_level_per_eV_per_atom": 1.11, "mean_states_per_eV_per_atom_in_ranges_from_the_fermi_level": {"−1.5 to 0 eV": 0.83, "−0.3 to 0 eV": 1.18, "0 to 0.3 eV": 1.24, "0 to 1.5 eV": 1.52}, "shares_at_the_fermi_level_percent": {"Ca 3d": 47, "Ba 5d": 26, "the rest": 27}, "states_at_the_fermi_level_per_eV_per_atom_of_its_element": {"Ba 5d": 1.54, "Ca 3d": 0.7}}, "ground_state": {"method": "r²SCAN", "program": "our DFT code", "energy_above_hull_meV_per_atom": 43, "magnetic_order": "none"}, "notes_on_the_results": {"notes": ["Within 1.5 eV of the Fermi level the density of states, per eV and atom and averaged over about 0.1 eV, is highest (1.74) at the upper end of that range. Within 1.5 eV of the Fermi level it is lowest (0.52) at the lower end of that range."]}, "run_times": {"this_property": ["Our DFT code, r²SCAN single point with density of states, 2 runs (16 atoms, 108 k-points, 484-point k-mesh for the density of states): 44 to 48 s each on 16 vCPUs (AMD EPYC).", "Of these, the runs added for the analysis of the shells (methods run: r²SCAN) used 12 vCPU-minutes.", "Of these, the runs added for the analysis of the Fermi level (methods run: r²SCAN) used 13 vCPU-minutes.", "A calculation may also rest on runs that weren't added for it."]}}